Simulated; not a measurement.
{"formula": "As2S3", "space_group": "P-1", "property": "point defect", "of": {"defect": "Se on As's site", "site": ["As", "2i", 0.0648, 0.1369, 0.3318]}, "method": {"name": "r²SCAN+rVV10 supercell at one k-point, searched from several starting structures in PBEsol, corrected for its size, and set against HSE06's band edges", "program": "VASP 6.6.1, with our DFT code for the band edges and the permittivity, and pydefect 0.10.1 for the correction", "known_error": "Twenty donors' levels were 0.15 eV from measured ones on average, but the seven deeper than 0.1 eV were 0.4 off and the worst 1.4; formation energies were 0.5 eV off for Schottky and Frenkel pairs, nearly all in halides, and a like calculation of neutral oxygen vacancies was 0.8 eV off."}, "notes": ["Charges from +1 to −1 were calculated, in a supercell of 60 atoms whose images lie 10.5 Å apart. There, at one mean-value k-point, away from Γ, VASP relaxed twelve defect structures with PBEsol, and then, with r²SCAN+rVV10, the best at each charge that the defect held. A relaxation stops, often at its first step in the second functional, once it is predicted to gain under 4 meV more in the first or 8 meV in the second, and that gain is counted. One that runs out of steps may have up to 50 meV left. The size correction (after Kumagai and Oba) uses a static permittivity of 5.6 to 9.5 by axis. Of three sites it is on the one that is lowest at a charge of +1, by 0.01 and 0.02 eV in PBEsol. Its other charges were started only there, and on another site its levels may differ. Of the four sites that As has, only three were calculated.", "The remaining notes are on the crystal's structure and ground state.", "A real form can lie above another if it is made at high pressure or temperature. DFT can also misrank two forms, as r²SCAN puts rutile above anatase, and hcp Co above bcc.", "The gap in r²SCAN+rVV10 is typically 20 to 30% too narrow, by our tests."], "caution": "Some of these results are doubtful; see the notes after them.", "values": {"host_band_gap_eV": 2.64, "stable_charges": [1, 0, -1], "transition_levels": [{"charges": "+1/0", "above_valence_band_eV": 1.04, "below_conduction_band_eV": 1.6}, {"charges": "0/-1", "above_valence_band_eV": 1.24, "below_conduction_band_eV": 1.4}], "formation_energy_with_fermi_level_at_valence_band_top_eV": {"+1": 0.26, "0": 1.3, "-1": 2.54}, "formation_energy_with_fermi_level_in_mid_gap_eV": 1.23, "growth_for_these_energies": {"favours_the_defect": "most", "chemical_potentials_from_elements_at_0_K_eV": {"Se": -0.02, "As": -0.42}, "in_equilibrium_with": ["elemental S", "solid As₂SeS₂ from our own calculations"]}, "unpaired_electrons": {"+1": 0, "0": 1, "-1": 0}, "capture_of_a_carrier": {"charge_before": 0, "captures": "electron", "zero_phonon_line_eV": 1.4, "relaxation_energy_eV": 0.61, "mean_phonon_energy_meV": 22, "huang_rhys_factor": null, "classical_barrier_to_nonradiative_capture_eV": 0.25, "emission_peak_if_radiative_eV": 0.79, "emission_width_at_300_K_eV": 0.43}}, "structure": {"cell": {"a": 5.759, "b": 8.807, "c": 10.266, "alpha": 77.9, "beta": 76.19, "gamma": 89.85}, "sites": [["As", "2i", 0.0648, 0.1369, 0.3318], ["As", "2i", 0.1881, 0.8271, 0.1626], ["As", "2i", 0.3766, 0.6764, 0.8339], ["As", "2i", 0.3911, 0.3616, 0.6723], ["S", "2i", 0.0543, 0.2759, 0.6262], ["S", "2i", 0.0985, 0.0804, 0.1213], ["S", "2i", 0.2475, 0.4236, 0.881], ["S", "2i", 0.2427, 0.3802, 0.2523], ["S", "2i", 0.311, 0.7761, 0.6228], ["S", "2i", 0.4986, 0.1182, 0.7556]], "relaxed_in": "r²SCAN+rVV10", "starting_structure": "a measured one from the Crystallography Open Database"}, "ground_state": {"method": "r²SCAN+rVV10", "program": "our DFT code", "energy_above_hull_meV_per_atom": 6, "magnetic_order": "none"}, "notes_on_the_results": {"notes": ["Aligned by the mean electrostatic potential, HSE06's valence-band top lies 0.31 eV below r²SCAN+rVV10's, and its conduction-band bottom 0.30 eV above r²SCAN+rVV10's, whose gap is 2.03 eV with the supercell's settings. Unless it is said below, a deep level stays put while those edges move, so its depth changes by that edge's shift.", "At a charge of +1, it has 3 S at 2.21 to 2.25 Å, where As had 3 S at 2.28 Å. At a charge of 0, with one unpaired electron and 79% of the atoms' spin on one S and one Se, it has 2 S at 2.19 to 2.23 Å, where As had 3 S at 2.28 Å (of which 1 S is now 2.80 Å away). At a charge of −1, it has 3 S at 2.25 to 2.51 Å, where As had 3 S at 2.28 Å, and lies 0.7 Å off the site, and one S atom has moved 1.0 Å away from the defect's site.", "At a charge of 0 the defect can capture an electron from the conduction-band bottom, which frees 1.40 eV. The atoms then move, by 10.6 amu^½ Å in mass-weighted distance, and give 0.61 eV to phonons, so the emission peaks at 0.79 eV. Of that relaxation, 0.05 eV is the correction for the cell's size, mostly for the ions' polarisation beyond it. The motion and its forces are only those within the cell. By the forces that set off that motion, the phonons' mean energy is 22 meV, and so the Huang–Rhys factor is 28. That makes the band 0.27 eV wide at half its height in the cold, and 0.43 eV at 300 K. The two states' parabolas cross 0.25 eV up, which is the classical barrier to capture without light. Any error in HSE06's gap passes into these energies. Stiff modes rule the phonons' mean energy, and far softer ones the atoms' motion, so that Huang–Rhys factor can't be trusted. In our tests in GaN, this method's emission peaks were 0.15 to 0.9 eV too low.", "At a charge of −1 at least one starting structure didn't settle, or rearranged the whole cell, and is left out.", "With the Fermi level less than 0.09 eV below the conduction-band bottom its energy is below zero, so it would form until it had pushed the Fermi level back.", "The charge 0 is stable by only 0.10 eV, which is within this method's error, so it may not be stable at all. Only the nearest neighbours are listed, so longer bonds may be left out. HSE06 often makes so wide a gap too narrow, by a few tenths of an eV or, in the widest, by over 2 eV, so levels may lie further from one edge or both than is given, and one just inside the true gap may be missed. The edges' error also passes into the formation energies of charged states, and of those with a shallow or localised carrier.", "The remaining notes are on the crystal's structure and ground state.", "The crystal lies 6 meV per atom above another structure of this formula, a measured one (COD 9008211) in space group P2_1/c."]}, "run_times": {"this_property": ["Our DFT code, r²SCAN single point (20 atoms, 24 k-points): 14 s on 4 vCPUs (AMD EPYC).", "Our DFT code, r²SCAN single point (20 atoms, 84 k-points): 11 s on 16 vCPUs (AMD EPYC).", "Our DFT code, r²SCAN single point with band energies, 4 runs (20 atoms): from 8 s (24 k-points, bands at 30 k-points) to 17 s (24 k-points, bands at 85 k-points) on 16 vCPUs (AMD EPYC), summing to 44 s.", "Our DFT code, HSE06 single point with band energies (20 atoms, 24 k-points, bands at 3 k-points): 2.2 min on 32 vCPUs (AMD EPYC).", "Our DFT code, r²SCAN DFPT Γ-point phonons, permittivity and Born charges with their ground state (20 atoms, 36 k-points, further k-points of its own for the field's response): 1.7 min on 16 vCPUs (AMD EPYC).", "pydefect, finite-size charge corrections, 19 runs: 2 s each on 4 vCPUs (Intel Xeon), summing to 38 s.", "Its runs, timed or not, include those on the perfect crystal, and any on an element, but not those behind its hull of competing phases."]}}